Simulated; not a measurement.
{"formula": "C2H2N6", "space_group": "P2_1/c", "property": "band gap", "method": {"name": "HSE06, without phonons or spin–orbit coupling, but for the values that name the coupling", "program": "dft", "known_error": "In our tests on crystals of molecules or rare-gas atoms, HSE06's gap was 2 to 4.6 eV narrower than our G₀W₀'s and 3.8 narrower than one measured band gap, though 0.3 above one edge of absorption."}, "notes": ["Coordinates of k are in the reciprocal axes of the conventional cell."], "values": {"band_gap_eV": 4.46, "gap_type": "indirect", "valence_top_at": "Γ", "conduction_bottom_at": "zone-boundary point k = (0.5, 0, 0)", "least_direct_gap_eV": 4.57, "least_direct_gap_at": "Γ", "band_gap_with_spin_orbit_eV": 4.46}, "structure": {"cell": {"a": 3.461, "b": 11.867, "c": 5.154, "beta": 117.92}, "sites": [["C", "4e", 0.013, 0.0101, 0.136], ["H", "4e", 0.0143, 0.1779, 0.3114], ["N", "4e", 0.0169, 0.6675, 0.5927], ["N", "4e", 0.0306, 0.5879, 0.7749], ["N", "4e", 0.0099, 0.1232, 0.1553]], "relaxed_in": "r²SCAN+rVV10", "starting_structure": "a measured one from the Crystallography Open Database"}, "ground_state": {"method": "r²SCAN+rVV10", "program": "dft", "energy_above_hull_meV_per_atom": 412, "band_gap_eV": 3.61, "magnetic_order": "none"}, "notes_on_the_results": {"notes": ["Spin–orbit coupling doesn't change the gap in r²SCAN on this structure, and so is taken not to change HSE06's.", "The remaining notes are on the crystal's structure and ground state.", "Its volume ends 6% smaller than in the measured structure from which it began. The calculation leaves out thermal and zero-point expansion."]}, "run_times": {"this_property": ["HSE06 single point with band energies (20 atoms, 24 k-points, bands at 5 k-points): 12 s on 16 vCPUs (AMD EPYC).", "r²SCAN single point, 2 runs (20 atoms): 10 s (192 k-points) and 21 s (60 k-points) on 4 vCPUs.", "r²SCAN single point with band energies, 2 runs (20 atoms, 60 k-points): 7 s (bands at 10 k-points) and 33 s (bands at 124 k-points) on 4 vCPUs (Intel Xeon).", "r²SCAN+SOC single point with band energies (20 atoms, 60 k-points, with a search for the band edges over many further k-points): 14 s on 16 vCPUs (Intel Xeon).", "Together these used 12 vCPU-minutes.", "Of these, the runs added for a study of the band edges with spin–orbit coupling (methods run: r²SCAN, r²SCAN+SOC) used 8.5 vCPU-minutes.", "A calculation may also rest on runs that weren't added for it."]}}